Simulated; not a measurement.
{"material": "amorphous Pr₀.₈Hf₀.₂O₁.₆ on 4H-SiC", "family": "amorphous insulators on GaN and silicon carbide", "design": {"channel": "4H-SiC", "host": "Pr", "guest": "Hf", "share": 0.2, "nitrogen": 0}, "what": "one cell of amorphous Pr₀.₈Hf₀.₂O₁.₆", "formula": "Hf7Pr28O56", "method": "Quenched from the melt with the learned potential PET-MAD, which also gave the vibrations, and relaxed with its cell in r²SCAN (our DFT code). The gap with vibrations is from one snapshot, so its difference from the gap at rest is noisy. A gap is at Γ. It passes over one filled level for every 20 anions, and up to as many empty ones that are spread over fewer than ten atoms. The optical permittivity is from r²SCAN in VASP.", "check_against_measurements": {"summary": "Barriers for holes were compared with 18 photoemission values from three groups, mostly of simple oxides on GaN. A change of insulator within one group's values was 0.63 eV off, against 1.03 eV for predicting no change, but among the metal oxides alone it was hardly better than predicting no change. Barriers for electrons failed the same check (1.6 eV off, no better than no change), and oxynitrides, the interface's own dipole and the other properties are unchecked.", "properties": {"barrier for holes": {"bar": "missed, with an error in a change of 0.63 eV, where 0.5 was allowed and predicting no change gives 1.03", "least_change_taken_as_resolved": "0.65 eV"}}, "failed": {"barrier for electrons": "an error in a change of 1.63 eV, against a bar of 0.50 and 1.60 for predicting no change"}}, "known_limit": "Against 12 measured cases on GaN and SiC, ten of this method's conduction edges were within about 0.8 eV, as often high as low. MgO's was about 3 eV too low, and that of an oxide of Al and Ti 1.5 eV too high. So a change in the barrier for electrons between insulators was no better than predicting none. Where our DFT code holds a lanthanide's 4f shell in the core, it uses pslibrary's PAW files with an added f projector. That projector was set by agreement with VASP, so a repeat in VASP isn't wholly independent.", "caveats": ["The learned potential treated Pr as La. DFT has Pr with its 4f shell in the core, so the edges leave out any 4f levels.", "By our own rule, a cell is partly crystallised if its cations' strongest Bragg peak is over half a perfect crystal's. Glassy ones have 0.15 to 0.4 of it, and some lie between.", "The hybrid's gaps of these glasses can miss those of real films by about 2 eV either way. Silica's is 9.9 eV against a measured 8.9 (Afanas'ev and Stesmans, 2000), and MgO's barriers on GaN are 2.3 eV for holes and 0.1 for electrons, against a measured 1.2 and 2.8 (Supardan and colleagues, 2019)."], "quench_ps": 13.8, "partly_crystallised": true, "density_g_cm3": 7.246, "optical_permittivity_zz": 4.335, "gap_ev": {"r2scan": 4.033, "hse06": 5.016, "dielectric_dependent_pbe0": 5.588, "dielectric_dependent_pbe0_with_vibrations": 5.385}, "cations": {"Hf": {"anions_around": 6.0, "median_bond_angstrom": 2.103}, "Pr": {"anions_around": 7.143, "median_bond_angstrom": 2.473}}, "largest_force_left_ev_angstrom": 0.019, "structure_from_learned_potential": {"lattice_angstrom": [[11.252, 0.0, 0.0], [0.0, 11.252, 0.0], [0.0, 0.0, 11.252]], "sites_fractional": [["O", 0.3892, 0.9607, 0.0893], ["O", 0.7156, 0.3848, 0.624], ["O", 0.3082, 0.7128, 0.1102], ["Pr", 0.7566, 0.5487, 0.7491], ["O", 0.7738, 0.4235, 0.3712], ["Pr", 0.3821, 0.5436, 0.7321], ["Pr", 0.2112, 0.0371, 0.9959], ["Pr", 0.673, 0.9092, 0.242], ["O", 0.9693, 0.3199, 0.7134], ["O", 0.439, 0.3566, 0.3054], ["O", 0.7292, 0.3788, 0.8873], ["O", 0.4436, 0.9348, 0.591], ["O", 0.8186, 0.7626, 0.8395], ["Hf", 0.058, 0.4854, 0.7103], ["Pr", 0.2565, 0.0107, 0.4673], ["O", 0.2087, 0.4531, 0.8182], ["O", 0.7965, 0.1514, 0.5185], ["O", 0.1338, 0.6493, 0.6975], ["O", 0.3957, 0.3994, 0.5865], ["Pr", 0.5163, 0.7594, 0.4778], ["Pr", 0.066, 0.1122, 0.726], ["O", 0.4456, 0.9607, 0.3396], ["O", 0.3256, 0.7277, 0.8529], ["Pr", 0.2519, 0.3269, 0.434], ["O", 0.1482, 0.4247, 0.0531], ["O", 0.7056, 0.9003, 0.4701], ["O", 0.0222, 0.6732, 0.1019], ["Pr", 0.4335, 0.1679, 0.2268], ["O", 0.1885, 0.9084, 0.6493], ["O", 0.0529, 0.9424, 0.8755], ["Hf", 0.8784, 0.9847, 0.4823], ["O", 0.2043, 0.1824, 0.5929], ["O", 0.5174, 0.8641, 0.8257], ["O", 0.0706, 0.9843, 0.1435], ["O", 0.9126, 0.5554, 0.6076], ["Pr", 0.3833, 0.2054, 0.694], ["Pr", 0.5741, 0.3935, 0.4724], ["O", 0.919, 0.1826, 0.1262], ["O", 0.9626, 0.5341, 0.8645], ["O", 0.5029, 0.7527, 0.2451], ["Pr", 0.5288, 0.0457, 0.9388], ["Pr", 0.8108, 0.6469, 0.4391], ["O", 0.244, 0.5227, 0.3327], ["O", 0.3395, 0.2004, 0.0453], ["Pr", 0.5846, 0.0759, 0.4886], ["Pr", 0.1741, 0.6289, 0.9679], ["Pr", 0.0013, 0.8048, 0.7185], ["O", 0.9173, 0.154, 0.8749], ["O", 0.0058, 0.6228, 0.3612], ["Pr", 0.694, 0.8761, 0.7227], ["Hf", 0.0302, 0.1191, 0.2662], ["Pr", 0.1736, 0.6523, 0.4851], ["O", 0.5849, 0.2755, 0.0734], ["Pr", 0.8214, 0.6318, 0.0522], ["Pr", 0.8825, 0.9994, 0.987], ["Hf", 0.2815, 0.3429, 0.958], ["O", 0.1624, 0.2187, 0.8869], ["O", 0.3874, 0.4858, 0.0169], ["Pr", 0.4997, 0.7263, 0.9833], ["O", 0.2238, 0.8242, 0.3449], ["Hf", 0.3567, 0.848, 0.2231], ["Pr", 0.0127, 0.813, 0.2598], ["O", 0.6355, 0.1284, 0.2819], ["Pr", 0.4261, 0.5433, 0.2233], ["Hf", 0.3483, 0.864, 0.7272], ["Pr", 0.9057, 0.3404, 0.5057], ["Pr", 0.9673, 0.335, 0.9532], ["O", 0.338, 0.0228, 0.822], ["O", 0.8787, 0.4466, 0.1133], ["O", 0.1218, 0.448, 0.5448], ["Pr", 0.7565, 0.2105, 0.7446], ["O", 0.214, 0.1375, 0.2869], ["Pr", 0.7518, 0.2917, 0.2002], ["O", 0.8898, 0.9825, 0.6669], ["O", 0.618, 0.5498, 0.0784], ["O", 0.6749, 0.692, 0.6082], ["O", 0.5529, 0.5745, 0.4032], ["Hf", 0.5676, 0.4177, 0.9628], ["O", 0.8781, 0.9906, 0.2923], ["O", 0.6416, 0.8902, 0.0486], ["O", 0.8074, 0.7417, 0.2353], ["O", 0.5739, 0.132, 0.6929], ["O", 0.0208, 0.292, 0.3314], ["O", 0.7151, 0.0363, 0.8677], ["O", 0.4116, 0.1772, 0.4707], ["Pr", 0.0528, 0.4768, 0.2322], ["O", 0.3637, 0.7079, 0.6014], ["O", 0.4383, 0.3357, 0.85], ["O", 0.5589, 0.5696, 0.8417], ["O", 0.0398, 0.0558, 0.4407], ["O", 0.9498, 0.8151, 0.4942]]}, "structure_after_r2scan": {"lattice_angstrom": [[10.95, -0.059, -0.056], [-0.059, 10.912, -0.24], [-0.056, -0.24, 11.687]], "sites_fractional": [["O", 0.4084, 0.9623, 0.083], ["O", 0.7091, 0.3906, 0.6234], ["O", 0.2979, 0.713, 0.1097], ["Pr", 0.7492, 0.5638, 0.7516], ["O", 0.7638, 0.4378, 0.3846], ["Pr", 0.376, 0.562, 0.7443], ["Pr", 0.1874, 0.0385, 0.0068], ["Pr", 0.6766, 0.9024, 0.2329], ["O", 0.966, 0.315, 0.7085], ["O", 0.5071, 0.3601, 0.2826], ["O", 0.7326, 0.386, 0.8797], ["O", 0.4286, 0.953, 0.5946], ["O", 0.8127, 0.7897, 0.8146], ["Hf", 0.0557, 0.4841, 0.7152], ["Pr", 0.2575, 0.0056, 0.4705], ["O", 0.2091, 0.4552, 0.8228], ["O", 0.8014, 0.1541, 0.5054], ["O", 0.1458, 0.6452, 0.6967], ["O", 0.3863, 0.4151, 0.5981], ["Pr", 0.4924, 0.7767, 0.4672], ["Pr", 0.0786, 0.1044, 0.7351], ["O", 0.4378, 0.9704, 0.3385], ["O", 0.309, 0.7439, 0.8599], ["Pr", 0.2441, 0.3232, 0.4479], ["O", 0.146, 0.4344, 0.0493], ["O", 0.7007, 0.8949, 0.4546], ["O", 0.0133, 0.6706, 0.1122], ["Pr", 0.4307, 0.1675, 0.2285], ["O", 0.1742, 0.9106, 0.6443], ["O", 0.0562, 0.9221, 0.8752], ["Hf", 0.8837, 0.9844, 0.48], ["O", 0.2117, 0.1787, 0.5958], ["O", 0.5018, 0.8781, 0.8277], ["O", 0.1626, 0.9457, 0.1974], ["O", 0.9131, 0.5751, 0.6216], ["Pr", 0.3997, 0.208, 0.6786], ["Pr", 0.562, 0.4167, 0.4791], ["O", 0.0116, 0.125, 0.1], ["O", 0.9626, 0.5423, 0.8637], ["O", 0.5009, 0.7632, 0.2237], ["Pr", 0.5, 0.0857, 0.9325], ["Pr", 0.7948, 0.6525, 0.4442], ["O", 0.2541, 0.5013, 0.3376], ["O", 0.3266, 0.2045, 0.056], ["Pr", 0.5956, 0.086, 0.4684], ["Pr", 0.1549, 0.6354, 0.9669], ["Pr", 0.9907, 0.7956, 0.7007], ["O", 0.9116, 0.1464, 0.8682], ["O", 0.0068, 0.608, 0.3658], ["Pr", 0.6667, 0.8962, 0.7089], ["Hf", 0.0468, 0.1104, 0.268], ["Pr", 0.1731, 0.6397, 0.4911], ["O", 0.586, 0.2548, 0.0503], ["Pr", 0.8055, 0.6319, 0.0755], ["Pr", 0.8596, 0.9667, 0.952], ["Hf", 0.2776, 0.3428, 0.9584], ["O", 0.1491, 0.2221, 0.8954], ["O", 0.3958, 0.4853, 0.0155], ["Pr", 0.4885, 0.7504, 0.9859], ["O", 0.2569, 0.7945, 0.3688], ["Hf", 0.3357, 0.8579, 0.2168], ["Pr", 0.0177, 0.7981, 0.2758], ["O", 0.6426, 0.1227, 0.2679], ["Pr", 0.4314, 0.5495, 0.2194], ["Hf", 0.3338, 0.8724, 0.7299], ["Pr", 0.9005, 0.3482, 0.5047], ["Pr", 0.9607, 0.3326, 0.951], ["O", 0.3147, 0.0448, 0.8152], ["O", 0.8768, 0.4229, 0.1192], ["O", 0.1044, 0.4391, 0.5486], ["Pr", 0.7636, 0.2139, 0.7398], ["O", 0.2272, 0.1572, 0.3095], ["Pr", 0.7112, 0.3255, 0.2102], ["O", 0.8859, 0.9905, 0.6563], ["O", 0.6276, 0.5112, 0.1053], ["O", 0.6548, 0.6951, 0.6083], ["O", 0.5502, 0.5959, 0.3923], ["Hf", 0.5697, 0.4123, 0.9623], ["O", 0.8937, 0.9818, 0.2854], ["O", 0.6996, 0.8286, 0.0474], ["O", 0.8041, 0.7284, 0.2551], ["O", 0.5901, 0.1191, 0.6685], ["O", 0.0068, 0.2822, 0.328], ["O", 0.6924, 0.0458, 0.8678], ["O", 0.4323, 0.2112, 0.4654], ["Pr", 0.0548, 0.464, 0.2293], ["O", 0.3655, 0.7153, 0.6126], ["O", 0.4412, 0.3067, 0.8582], ["O", 0.5602, 0.5798, 0.8629], ["O", 0.0498, 0.0438, 0.4383], ["O", 0.952, 0.8099, 0.4912]]}, "run_times": ["r²SCAN and HSE06 on the channel's crystal in our DFT code (8 atoms): 8 s on 16 vCPUs (Intel Xeon).", "melt, quench and vibrations of the glass with PET-MAD, 6 runs (91 atoms): 1,453 to 1,594 s each on 4 vCPUs (AMD EPYC).", "r²SCAN relaxation of the glass in our DFT code, 6 runs (91 atoms): 273 to 526 s each on 16 vCPUs (AMD EPYC, Intel Xeon).", "levels of the glass in our DFT code, once with HSE06 and twice with dielectric-dependent PBE0, 6 runs (91 atoms): 202 to 621 s each on 16 vCPUs (AMD EPYC, Intel Xeon).", "melt and quench of the insulator on the channel with PET-MAD, 10 runs (271 atoms): 1,224 to 1,669 s each on 16 vCPUs (AMD EPYC).", "r²SCAN relaxation of the stack in our DFT code, 10 runs (367 atoms): 248 to 739 s each on 16 vCPUs (AMD EPYC, Intel Xeon)."]}